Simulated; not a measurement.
{"formula": "Cd4Te3S", "space_group": "Pmm2", "property": "doping limits", "method": {"name": "r²SCAN+rVV10 supercells of the charged native defects, at one k-point, corrected for their size, and set against HSE06's band edges", "program": "VASP 6.6.1, with our DFT code for the band edges and the permittivity, and pydefect 0.10.1 for the correction", "known_error": "Where two crystals' limits differed by 0.75 eV or more, the one with the lower value had reached the higher measured carrier density in 26 of 26 p-type pairs, mostly against three oxides, and 36 of 47 n-type ones, and in wide gaps the limits can be too hopeful by 0.7 eV or more."}, "notes": ["The limits are from vacancies of Cd, Te and S; interstitial Cd, Te and S; the antisites S on Cd, Te on Cd, Cd on S and Cd on Te. Net charges are in brackets, with any spin. With its electrons paired, each is taken at its usual charges, or, if it has none, at growing charges of both signs, up to one that is too great for it, and beyond 4 only as far as its ions' full charges lead. Unpaired electrons are tried where one of those states has a level for them. A listed state needn't be the defect's stable one anywhere in the gap, and at a high charge may include carriers that the host traps beside it. The supercell has 48 atoms, and its images lie 11.0 Å apart. There, at one mean-value k-point, away from Γ, VASP relaxed 69 defect structures with PBEsol, and then, with r²SCAN+rVV10, each defect's best at each charge that it held. A relaxation stops, often at its first step in the second functional, once it is predicted to gain under 4 meV more in the first or 8 meV in the second, and that gain is counted. One that runs out of steps may have up to 50 meV left. The size correction (after Kumagai and Oba) uses a static permittivity of 10.3 to 10.6 by axis.", "A limit is the Fermi level at which the first of these native defects costs nothing, and says nothing of whether a dopant dissolves or is shallow.", "The remaining notes are on the crystal's structure and ground state.", "Without spin–orbit coupling, a narrow gap in r²SCAN+rVV10 of a compound of Sb, Te, Hg or Tl can be too wide as well as too narrow.", "With spin–orbit coupling a gap in r²SCAN+rVV10 is usually too narrow, so it needn't be nearer the real one than the gap without."], "caution": "Some of these results are doubtful; see the notes after them.", "values": {"host_band_gap_eV": 1.35, "p_type_limit_above_valence_band_eV": -0.22, "n_type_limit_below_conduction_band_eV": -0.51, "growth_for_these_limits": "the best for each doping"}, "structure": {"cell": {"a": 4.493, "b": 9.017, "c": 6.305}, "sites": [["Cd", "1a", 0, 0, 0], ["Cd", "1b", 0, 0.5, 0.0561], ["Cd", "2h", 0.5, 0.2697, 0.4989], ["Te", "1c", 0.5, 0, 0.2673], ["Te", "2g", 0, 0.2628, 0.7653], ["S", "1d", 0.5, 0.5, 0.2623]], "relaxed_in": "r²SCAN+rVV10", "starting_structure": "a calculated one, made by putting other elements into a structure from the Materials Project or the Crystallography Open Database and relaxing it with the learned potential PET-OMat"}, "ground_state": {"method": "r²SCAN+rVV10", "program": "our DFT code", "energy_above_hull_meV_per_atom": 21, "magnetic_order": "none"}, "notes_on_the_results": {"notes": ["Aligned by the mean electrostatic potential, HSE06's valence-band top lies 0.23 eV below r²SCAN+rVV10's, and its conduction-band bottom 0.21 eV above r²SCAN+rVV10's, whose gap is 0.91 eV with the supercell's settings. These values leave out spin–orbit coupling, which narrows the ground state's gap by 0.18 eV. The chemical potentials are bounded by the crystal's competing phases, calculated in our DFT code with r²SCAN+rVV10 at 0 K. Any lower form of its own formula is ignored. These energies put the crystal 21 meV per atom above its competing phases of other formulas, which is within the functional's error, so it is taken as level with them, which narrows the chemical potentials' range or fixes them.", "p-type limit: −0.22 eV, counted from the valence-band top into the gap, and so inside the band. Only with the Fermi level there would interstitial Cd (2+) cost nothing. By HSE06's edges that is too near the edge to tell whether p-type doping is hindered. This is with chemical potentials, counted from the elements at 0 K, of −1.03 eV for Cd, 0.00 eV for Te and −0.54 eV for S, in equilibrium with elemental Te, solid CdS from the Materials Project and solid CdTe from the Materials Project.", "In that growth, with the Fermi level at the valence-band top, the formation energies, in the order in which the donors would pin it, are 0.44 eV for interstitial Cd (2+), 0.87 eV for Te on Cd (2+), 1.10 eV for the S vacancy (2+), 1.16 eV for the Te vacancy (2+), 3.11 eV for Cd on S (4+), 3.13 eV for Cd on Te (4+), 2.78 eV for Cd on S (3+, spin 1/2), 2.93 eV for Cd on Te (3+, spin 1/2), 1.07 eV for Te on Cd (+, spin 1/2), 2.21 eV for S on Cd (2+), 2.30 eV for Cd on S (2+), 2.47 eV for Cd on Te (2+), 1.88 eV for interstitial Cd (+, spin 1/2), 2.14 eV for S on Cd (+, spin 1/2), 3.04 eV for Cd on S (+, spin 1/2) and 3.17 eV for Cd on Te (+, spin 1/2). Where a defect costs more at a greater charge, by these energies it never takes that charge with the Fermi level in the gap. Interstitial Cd (2+) has 4 Te at 2.86 Å and 6 Cd at 3.11 to 3.45 Å.", "n-type limit: −0.51 eV, counted from the conduction-band bottom into the gap, and so inside the band. Only with the Fermi level there would the Cd vacancy (2−) cost nothing. This is with chemical potentials, counted from the elements at 0 K, of 0.00 eV for Cd, −1.03 eV for Te and −1.57 eV for S, in equilibrium with elemental Cd, solid CdS from the Materials Project and solid CdTe from the Materials Project.", "In that growth, with the Fermi level at the conduction-band bottom, the formation energies, in the order in which the acceptors would pin it, are 1.02 eV for the Cd vacancy (2−), 1.31 eV for the S vacancy (2−), 1.75 eV for the Te vacancy (2−), 2.34 eV for Cd on S (2−), 4.83 eV for Cd on Te (4−), 3.74 eV for Cd on S (3−, spin 1/2), 5.00 eV for Cd on S (4−), 2.53 eV for Cd on Te (2−), 3.82 eV for Cd on Te (3−, spin 1/2), 1.33 eV for the S vacancy (−, spin 1/2), 2.93 eV for interstitial S (2−), 1.78 eV for the Te vacancy (−, spin 1/2), 1.85 eV for the Cd vacancy (−, spin 1/2), 1.87 eV for Cd on S (−, spin 1/2), 2.18 eV for Cd on Te (−, spin 1/2), 4.56 eV for interstitial Te (2−), 3.12 eV for interstitial S (−, spin 1/2) and 3.89 eV for interstitial Te (−, spin 1/2). Where a defect costs more at a greater charge, by these energies it never takes that charge with the Fermi level in the gap. Around the Cd vacancy (2−), its 2 nearest S (at first 2.60 Å away) move by under 0.05 Å on average, and its 2 nearest Te (at first 2.82 Å away) move about 0.3 Å inwards.", "S on Cd (4+), S on Cd (3+), Te on Cd (4+) and Te on Cd (3+) are left out, since each doesn't hold that charge here, and takes electrons from the valence band or from distant atoms. Whether a defect holds a charge was tested only in PBEsol or r²SCAN, so a state that is left out might be held with the Fermi level between r²SCAN's band edge and HSE06's. The p-type limit lies beyond r²SCAN's own band edge, so such a state could pin the Fermi level sooner.", "The remaining notes are on the crystal's structure and ground state.", "Another structure of this formula, one from Alexandria in space group Pmn2_1, lies 7 meV per atom below the crystal."]}, "run_times": {"this_property": ["Our DFT code, r²SCAN single point, 2 runs (8 atoms): 12 s (140 k-points) and 21 s (36 k-points) on 4 vCPUs (AMD EPYC).", "Our DFT code, r²SCAN single point with band energies, 4 runs (8 atoms): from 11 s (96 k-points, bands at 4 k-points) to 65 s (96 k-points, bands at 108 k-points) on 4 vCPUs, summing to 2.3 min.", "Our DFT code, HSE06 single point (8 atoms, 72 k-points): 81 s on 16 vCPUs (AMD EPYC).", "Our DFT code, r²SCAN DFPT Γ-point phonons, permittivity and Born charges with their ground state (8 atoms, 96 k-points, 350-point k-mesh for the density and further k-points of its own for the field's response): 9.9 min on 4 vCPUs (Intel Xeon Platinum 8488C).", "pydefect, finite-size charge corrections, 103 runs: 2 to 3 s each on 4 vCPUs (AMD EPYC), summing to 3.5 min.", "Its runs, timed or not, include those on the perfect crystal, and any on an element, but not those behind its hull of competing phases."]}}